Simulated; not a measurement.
{"formula": "Zr", "space_group": "P6_3/mmc", "property": "dilute substitutional solute", "of": {"solute": "La"}, "method": {"name": "r²SCAN supercell, relaxed in a fixed cell and corrected for its strain", "program": "dft", "known_error": "In pure non-magnetic metals, plain r²SCAN missed 22 measured heats of solution by 0.13 eV on average and up to 0.5, 32 changes of volume by 0.6 Å³ and up to 3.8, with transition metals' the worst, and 18 bindings with a vacancy by 0.07 eV and up to 0.2, and all three heats at saturation were 0.3 to 0.7 eV too high."}, "notes": ["One atom of La took the place of one of Zr in a supercell of 48 atoms that repeats every 10.3 Å, and the atoms were relaxed in the fixed cell.", "No site between the atoms was calculated. Each relaxation kept its starting symmetry, so a lower form with less would have been missed. Zero-point motion and the entropy of vibrations are left out."], "values": {"replaces": "Zr", "heat_of_solution_from_its_element_eV": 0.77, "heat_of_solution_at_saturation_eV": 0.77, "change_of_volume_Å3_per_solute_atom": 8.9, "strongest_binding_with_a_neighbouring_vacancy_eV": 0.48}, "structure": {"cell": {"a": 3.246, "c": 5.153}, "sites": [["Zr", "2c", "1/3", "2/3", 0.25]], "relaxed_in": "r²SCAN", "starting_structure": "a measured one from the Crystallography Open Database"}, "ground_state": {"method": "r²SCAN", "program": "dft", "energy_above_hull_meV_per_atom": 12, "magnetic_order": "none"}, "notes_on_the_results": {"notes": ["Its heat of solution is 0.77 eV, counted from double hcp La (space group P6_3/mmc). None of the compounds of La that were calculated would form first, so the heat at saturation is the same. The higher that is, the less dissolves.", "Relaxing moves the nearest atoms: 12 Zr by 0.07 Å outwards on average. By the cell's stress and the host's bulk modulus, each atom of La would swell the crystal by 8.9 Å³, or 38% of a mean atom's volume. For the fixed cell's strain, 0.01 eV has been taken off its energy there. No moment was put on the solute.", "Its binding energy with a vacancy of Zr at 3.19 Å is 0.48 eV, so they attract. There the La moves 0.80 Å towards the empty site, which is 25% of the way. With other neighbours it is 0.37 eV for Zr at 3.25 Å. Each is counted from the solute and the vacancy in cells of their own, with every cell corrected for its strain.", "The remaining notes are on the crystal's structure and ground state.", "r²SCAN puts another form of this element lower, and its energy above the hull is measured from that."]}, "run_times": {"this_property": ["Choice of a supercell: 3 s on 16 vCPUs (AMD EPYC).", "r²SCAN single point, 3 runs (2 atoms, 3,600 k-points): 5 to 8 s each on 4 vCPUs (AMD EPYC), summing to 20 s.", "r²SCAN single point, 8 runs: from 75 s (48 atoms, 3×3×3 k-mesh, spin-polarised) to 3.9 min (47 atoms, 150 k-points) on 16 vCPUs (AMD EPYC), summing to 19 min.", "r²SCAN relaxation in a fixed cell, 8 runs (3×3×3 k-mesh): from 42 s (48 atoms, 3 steps) to 1.9 min (47 atoms, 7 steps) on 16 vCPUs (AMD EPYC), summing to 8.9 min.", "Together these used 7.4 vCPU-hours.", "Its runs, timed or not, include those on the perfect crystal, but not any shared ones behind its elements' energies and its competing phases."]}}